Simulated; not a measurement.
{"formula": "BaYCo4P4", "space_group": "P4/mmm", "property": "optical response and colour of a metal", "method": {"name": "r²SCAN", "program": "dft", "known_error": "In our tests on 21 metals, its reflectance near 633 nm missed the measured one by 4 percentage points in the median, but by 19 to 28 in copper, TiN and AuAl₂, and in an earlier test by 38 in VN."}, "notes": ["The spectrum is that of independent particles, without local fields or spin–orbit coupling. The free electrons' damping isn't calculated, but taken as 0.1 eV. The transitions between bands are smeared by 0.1 eV, and their lifetimes, which would smooth peaks and dips, are left out.", "A reflectance is a flat surface's at normal incidence, and the colour is that of its mirror reflection in daylight. They and ε are means over polarisations. The film is free-standing and has that mean ε, and the sunlight is AM1.5G. The sphere is far smaller than the wavelength, and a value for a range is a mean over photon energy.", "These are the figures of the magnetic order that is given, and can change much with that order. The plasma energy and colour can be far off if the moments are false.", "The lowest plasmon is taken as the first energy at which ε₁ rises through zero with an ε₂ under 2, or under 5 if that zero is sharp. The strongest peak of energy loss can lie far higher. Over 8 eV ε₁ often grazes zero, so the plasmon can be many eV wide, and another zero could have counted. Its energy hasn't been tested against measurement.", "The remaining notes are on the crystal's structure and ground state.", "r²SCAN puts the magnetic metals Cr, Fe and Co too low in energy beside many of their compounds, so one that has been made can seem unstable, most of all where that element is among its competing phases.", "r²SCAN can give a metal moments that are too large, or that the real one lacks, and can choose the wrong order."], "caution": "The crystal's structure or ground state is in some doubt; see the notes after the results.", "structure": {"cell": {"a": 3.825, "c": 10.856}, "sites": [["Ba", "1a", 0, 0, 0], ["Y", "1d", 0.5, 0.5, 0.5], ["Co", "4i", 0, 0.5, 0.2841], ["P", "2g", 0, 0, 0.3842], ["P", "2h", 0.5, 0.5, 0.1809]], "relaxed_in": "r²SCAN", "starting_structure": "a calculated one, made by putting other elements into a structure from the Materials Project or the Crystallography Open Database and relaxing it with the learned potential PET-OMat"}, "values": {"unscreened_plasma_energy_of_free_electrons_eV": 3.73, "least_unscreened_plasma_energy_over_polarisations_eV": 2.31, "polarisation_of_plasmon_and_onset": "across c", "lowest_plasmon_eV": 17.63, "interband_onset_eV": null, "reflectance_percent": {"450 nm": 36, "550 nm": 43, "633 nm": 47, "650 nm": 47}, "permittivity_at_633_nm": {"ε1": 1.6, "ε2": 12}, "interband_ε2": {"0.5 eV": 34, "0.75 eV": 34, "1 eV": 29, "1.25 eV": 19, "1.5 eV": 14, "2 eV": 12, "3 eV": 7.4, "5 eV": 9.7}, "colour_CIELAB": {"L*": 72, "a*": 0, "b*": 8, "C*": 8}, "sunlight_absorbed_by_an_opaque_piece_percent": 49, "daylight_through_a_10_nm_film_percent": 36, "width_of_hyperbolic_range_eV": 0.0, "absorption_of_a_small_sphere_in_water_um2_per_um3": {"400 to 700 nm": 21, "700 to 1350 nm": 8.1}, "mean_interband_ε2_from_800_to_2500_nm": 26}, "ground_state": {"method": "r²SCAN", "program": "dft", "energy_above_hull_meV_per_atom": 15, "magnetic_order": "ferromagnetic", "kind_of_order_is_decided_in_this_method": false}, "notes_on_the_results": {"notes": ["The free electrons' plasma energy is 3.73 eV (4.3 across c and 2.3 along c). The plasmon is given for light polarised across c, where the crystal conducts best. That polarisation's ε₁ first rises through zero at 1.59 eV, but with an ε₂ of 14 that is too damped to count as a plasmon. The lowest zero that is sharp, or has little loss, is the plasmon at 17.63 eV.", "Up to 8 eV, the mean ε₂ of the transitions between bands has a local peak of 9.7 at 5.0 eV. For light polarised across c, the ε₂ of the transitions between bands is already over 1 at 0.3 eV, the lowest energy that is looked at, so no onset is given. A clear window, in which it stays under 1 just above the plasmon, is looked for only where the plasmon lies under 5 eV.", "At 633 nm, by axis, ε is 4.4 + 14i across c and −3.9 + 6.9i along c. Depending on the polarisation, it reflects 44% across c and 52% along c, a contrast of 8 points.", "The absorption of a small sphere of it in water has no strong, clear peak between 0.5 and 5 eV. The sphere's plasmon needs ε₁ near −3.5 and a small ε₂.", "From 6.32 eV to 8 eV, the highest that is looked at, ε₁ is negative for one polarisation and positive for another, and that is the widest of several such stretches. But to count as hyperbolic it has to be larger in size than ε₂ in both, and no such range is 0.05 eV wide. Within that stretch it comes nearest at 6.84 eV, where ε is 2.4 + 5.6i across c and −1.1 + 7.4i along c.", "The remaining notes are on the crystal's structure and ground state.", "The magnetic order is undecided, since the lowest states are too close to rank with confidence."]}, "run_times": {"this_property": ["r²SCAN single point with independent-particle optics (10 atoms, 800 k-points, 400-point k-mesh for the optics, 138 bands, k·p interpolation between the k-points, spin-polarised): 69 s on 16 vCPUs (AMD EPYC)."]}}